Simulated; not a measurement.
{"formula": "Ti6CoN", "space_group": "P-1", "property": "plasma frequency and Fermi velocity", "method": {"name": "r²SCAN", "program": "The DFT code and BoltzTraP2 26.3.1", "known_error": "In our tests on 28 metals, its plasma frequencies missed the measured ones by 13% in the median and were mostly too high, most of all in the magnets Fe and FeSn, at 1.7 and 2.6 times the measured."}, "notes": ["BoltzTraP2 interpolated the bands from 1288 irreducible k-points. The sums over the Fermi surface are at 300 K, without spin–orbit coupling. The plasma frequency is Drude's, unscreened. All electrons are taken to have one mean free path λ, which isn't calculated. Correlations that make electrons heavier are left out.", "These are the figures of the magnetic order that is given, and can change much with that order.", "The remaining notes are on the crystal's structure and ground state.", "r²SCAN can give a metal moments that are too large, or that the real one lacks, and can choose the wrong order."], "caution": "The crystal's structure or ground state is in some doubt; see the notes after the results.", "values": {"plasma_frequency_eV": 1.73, "rms_fermi_velocity_1e5_m_per_s": 1.6, "resistivity_times_mean_free_path_1e-16_ohm_m2": 28.8, "lowest_plasma_frequency_eV": 1.38, "highest_plasma_frequency_eV": 2.14, "resistivity_times_mean_free_path_along_best_axis_1e-16_ohm_m2": 19.9, "resistivity_times_mean_free_path_along_worst_axis_1e-16_ohm_m2": 42.6}, "structure": {"cell": {"a": 4.636, "b": 5.186, "c": 5.309, "alpha": 97.49, "beta": 112.77, "gamma": 91.12}, "sites": [["Ti", "2i", 0.1066, 0.632, 0.2395], ["Ti", "2i", 0.2578, 0.174, 0.5212], ["Ti", "2i", 0.4376, 0.7142, 0.8411], ["Co", "1a", 0, 0, 0], ["N", "1h", 0.5, 0.5, 0.5]], "relaxed_in": "r²SCAN", "starting_structure": "a calculated one from the Alexandria database"}, "ground_state": {"method": "r²SCAN", "program": "dft", "energy_above_hull_meV_per_atom": 87, "magnetic_order": "antiferromagnetic", "kind_of_order_is_decided_in_this_method": false}, "notes_on_the_results": {"notes": ["The plasma frequency is 2.14 eV at 13° from [111], 1.59 at 23° from [1−1−1] and 1.38 at 5° from [01−1], with a root mean square of 1.73. On their own k-mesh, these sums have 0.66 states per eV and atom at the Fermi level.", "The resistivity times λ is 19.9 × 10⁻¹⁶ Ω m² at 15° from [111], 32.7 at 22° from [1−1−1] and 42.6 at 7° from [01−1], with a harmonic mean of 28.8.", "The remaining notes are on the crystal's structure and ground state.", "The magnetic order is undecided, since the lowest states are too close to rank with confidence."]}, "run_times": {"this_property": ["r²SCAN single point with band energies, 7 runs (16 atoms, 432 k-points, spin-polarised): from 70 s (bands at 181 k-points) to 2.2 min (bands at 429 k-points) on 16 vCPUs (AMD EPYC), summing to 11 min.", "BoltzTraP2, band interpolation and Boltzmann transport, 3 runs (16 atoms, 20 bands): from 6 s (181 irreducible k-points) to 9 s (1,288 irreducible k-points) on 4 vCPUs (AMD EPYC), summing to 21 s.", "Together these used 3.0 vCPU-hours."]}}